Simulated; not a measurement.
{"formula": "Ti4Ta2Ge5", "space_group": "Ibam", "property": "Bader charges", "method": {"name": "r²SCAN, with Bader's analysis of the density", "program": "our DFT code", "known_error": "In our tests on over 100 crystals, our DFT code's and VASP's mean charges of an element differed by 0.01 e in the median, and by about 0.3 e at most, in perchlorates, where our DFT code's match a calculation with all the electrons."}, "notes": ["Sites are numbered by element in the order of the structure's list, and are given only where an element's atoms differ by 0.05 e or more.", "A Bader charge is not an oxidation state: in a salt it's usually smaller, and in an alloy it also counts how the atoms share the space.", "Our own script averages the atoms' charges, and gives any maximum of the density on a bond between two like atoms of a non-metal or metalloid to those atoms.", "Electrons between the atoms, as in an electride, count as an atom's unless the density has a maximum there.", "The values leave out spin–orbit coupling."], "structure": {"cell": {"a": 7.945, "b": 16.988, "c": 5.298}, "sites": [["Ti", "8j", 0.1129, 0.143, 0], ["Ti", "8j", 0.2432, 0.4354, 0], ["Ta", "8g", 0, 0.31, 0.25], ["Ge", "4a", 0, 0, 0.25], ["Ge", "8j", 0.0993, 0.5647, 0], ["Ge", "8j", 0.1997, 0.7893, 0]], "relaxed_in": "r²SCAN", "starting_structure": "a calculated one from the Alexandria database"}, "values": {"mean_charges_e": {"Ti": 1.25, "Ta": 0.7, "Ge": -1.28}, "charges_of_unlike_sites_e": {"Ge1": -1.33, "Ge2": -1.12, "Ge3": -1.43}, "mean_basin_volumes_Å3": {"Ti": 11.3, "Ta": 15.4, "Ge": 20.5}}, "ground_state": {"method": "r²SCAN", "program": "our DFT code", "energy_above_hull_meV_per_atom": 46, "magnetic_order": "none"}, "run_times": {"this_property": ["Our DFT code, r²SCAN single point with Bader charges (22 atoms, 320 k-points): 48 s on 16 vCPUs (Intel Xeon)."]}}